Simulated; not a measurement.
{"formula": "C20H31N8O11V3Zn2", "space_group": "P1", "property": "electric field gradients and quadrupole couplings", "method": {"name": "r²SCAN+rVV10", "program": "dft", "known_error": "In our tests on 74 crystals, 83 quadrupole couplings of various elements lay typically 10% from the measured ones, and within 25% four times in five, though small ones can be far off."}, "notes": ["The gradients are for atoms at rest. Vzz is the tensor's principal value of largest size. A coupling is the size of eQVzz/h, for the isotope's tabulated quadrupole moment Q (Stone, IAEA, INDC(NDS)-0833, 2021). A site's number counts its element's sites in the structure's order.", "Our tests had no ²H, and no ¹⁴N in a molecule. Where water or a CH₃, NH₃ or NH₄ group turns, a measured coupling is an average, and can be far smaller.", "The remaining notes are on the crystal's structure and ground state.", "The gap in r²SCAN+rVV10 is typically 20 to 30% too narrow, by our tests."], "caution": "Some of these results are doubtful; see the notes after them.", "structure": {"cell": {"a": 8.271, "b": 9.644, "c": 9.69, "alpha": 67.17, "beta": 83.82, "gamma": 83.66}, "sites": [["Zn", "1a", 0.0072, 0.0034, -0.0042], ["Zn", "1a", 0.2169, 0.2084, 0.6722], ["V", "1a", 0.1379, 0.9358, 0.5697], ["V", "1a", 0.4255, 0.1043, 0.3488], ["V", "1a", 0.847, 0.1006, 0.3066], ["C", "1a", 0.0145, 0.4091, 0.4161], ["C", "1a", 0.0389, 0.5091, 0.5777], ["C", "1a", 0.1986, 0.6959, 0.0519], ["C", "1a", 0.2305, 0.8005, 0.2083], ["C", "1a", 0.2863, 0.5927, 0.1642], ["C", "1a", 0.3928, 0.5967, 0.3985], ["C", "1a", 0.455, 0.3088, 0.8088], ["C", "1a", 0.5444, 0.9228, 0.9279], ["C", "1a", 0.5514, 0.6402, 0.8043], ["C", "1a", 0.5871, 0.2397, 0.6374], ["C", "1a", 0.5693, 0.636, 0.3711], ["C", "1a", 0.5773, 0.8078, 0.7316], ["C", "1a", 0.6507, 0.9695, 0.9965], ["C", "1a", 0.6824, 0.373, 0.9178], ["C", "1a", 0.6656, 0.5755, 0.261], ["C", "1a", 0.6996, 0.2797, 0.7058], ["C", "1a", 0.7081, 0.5409, 0.8509], ["C", "1a", 0.7952, 0.8794, 0.8455], ["C", "1a", 0.8428, 0.6124, 0.2327], ["C", "1a", 0.9482, 0.6116, 0.4681], ["O", "1a", 0.0874, 0.1892, 0.8651], ["O", "1a", 0.1372, 0.3624, 0.0274], ["O", "1a", 0.0935, 0.7636, 0.6612], ["O", "1a", 0.1748, 0.0057, 0.6972], ["O", "1a", 0.3159, 0.9366, 0.4468], ["O", "1a", 0.3532, 0.2261, 0.4239], ["O", "1a", 0.3887, 0.1729, 0.1709], ["O", "1a", 0.641, 0.0595, 0.3718], ["O", "1a", 0.8574, 0.2817, 0.2157], ["O", "1a", 0.9173, 0.0127, 0.1919], ["O", "1a", 0.9699, 0.0422, 0.4632], ["N", "1a", 0.0801, 0.3838, 0.5432], ["N", "1a", 0.164, 0.8251, 0.0814], ["N", "1a", 0.3053, 0.6612, 0.2617], ["N", "1a", 0.4342, 0.2584, 0.7029], ["N", "1a", 0.6136, 0.3229, 0.8139], ["N", "1a", 0.638, 0.8665, 0.8327], ["N", "1a", 0.8073, 0.9423, 0.9435], ["N", "1a", 0.9329, 0.5459, 0.3674], ["H", "1a", 0.0229, 0.3334, 0.3576], ["H", "1a", 0.0354, 0.3426, 0.0907], ["H", "1a", 0.0788, 0.5188, 0.6755], ["H", "1a", 0.1066, 0.2533, 0.918], ["H", "1a", 0.1581, 0.6854, 0.9544], ["H", "1a", 0.2207, 0.2938, 0.0907], ["H", "1a", 0.2263, 0.8787, 0.2639], ["H", "1a", 0.3316, 0.4773, 0.1868], ["H", "1a", 0.3272, 0.6389, 0.4799], ["H", "1a", 0.3601, 0.3335, 0.8831], ["H", "1a", 0.3858, 0.4749, 0.4402], ["H", "1a", 0.4131, 0.928, 0.9345], ["H", "1a", 0.4622, 0.6196, 0.9008], ["H", "1a", 0.463, 0.8731, 0.6941], ["H", "1a", 0.4953, 0.6124, 0.7218], ["H", "1a", 0.5746, 0.7586, 0.3317], ["H", "1a", 0.6045, 0.1982, 0.5481], ["H", "1a", 0.599, 0.3442, 0.0185], ["H", "1a", 0.612, 0.6255, 0.1522], ["H", "1a", 0.625, 1.0224, 0.077], ["H", "1a", 0.6227, 0.5863, 0.4801], ["H", "1a", 0.6595, 0.4532, 0.3001], ["H", "1a", 0.6647, 0.8318, 0.6339], ["H", "1a", 0.7623, 0.5655, 0.9363], ["H", "1a", 0.7981, 0.3069, 0.9482], ["H", "1a", 0.7979, 0.5648, 0.7547], ["H", "1a", 0.8308, 0.2771, 0.6922], ["H", "1a", 0.8516, 0.7339, 0.1917], ["H", "1a", 0.8951, 0.8407, 0.7847], ["H", "1a", 0.9054, 0.5712, 0.1497], ["H", "1a", 0.8978, 0.7247, 0.4499]], "relaxed_in": "r²SCAN+rVV10", "starting_structure": "a measured one from the Crystallography Open Database"}, "values": {"sites": {"Zn1": {"Vzz_1e21_V_per_m2": 7.77, "asymmetry": 0.59, "isotope": "67Zn", "quadrupole_coupling_size_MHz": 22.9, "highest_NQR_line_MHz": 6.49}, "Zn2": {"Vzz_1e21_V_per_m2": 3.85, "asymmetry": 0.5, "isotope": "67Zn", "quadrupole_coupling_size_MHz": 11.4, "highest_NQR_line_MHz": 3.26}, "V1": {"Vzz_1e21_V_per_m2": -2.35, "asymmetry": 0.78, "Vzz_axis": "at 33° to its shortest bond (to O)", "isotope": "51V", "quadrupole_coupling_size_MHz": 2.96, "highest_NQR_line_MHz": 0.592}, "V2": {"Vzz_1e21_V_per_m2": -3.82, "asymmetry": 0.64, "Vzz_axis": "at 31° to its shortest bond (to O)", "isotope": "51V", "quadrupole_coupling_size_MHz": 4.8, "highest_NQR_line_MHz": 0.985}, "V3": {"Vzz_1e21_V_per_m2": -2.47, "asymmetry": 0.64, "Vzz_axis": "at 33° to its shortest bond (to O)", "isotope": "51V", "quadrupole_coupling_size_MHz": 3.1, "highest_NQR_line_MHz": 0.636}, "C1": {"Vzz_1e21_V_per_m2": -2.13, "asymmetry": 0.04}, "C2": {"Vzz_1e21_V_per_m2": -2.14, "asymmetry": 0.06}, "C3": {"Vzz_1e21_V_per_m2": -2.12, "asymmetry": 0.09}, "C4": {"Vzz_1e21_V_per_m2": -2.04, "asymmetry": 0.03}, "C5": {"Vzz_1e21_V_per_m2": -2.46, "asymmetry": 0.5}, "C6": {"Vzz_1e21_V_per_m2": 3.85, "asymmetry": 0.25}, "C7": {"Vzz_1e21_V_per_m2": -1.99, "asymmetry": 0.06}, "C8": {"Vzz_1e21_V_per_m2": -2.48, "asymmetry": 0.48}, "C9": {"Vzz_1e21_V_per_m2": 0.71, "asymmetry": 0.89}, "C10": {"Vzz_1e21_V_per_m2": -2.24, "asymmetry": 0.08}, "C11": {"Vzz_1e21_V_per_m2": -0.55, "asymmetry": 0.97}, "C12": {"Vzz_1e21_V_per_m2": 3.69, "asymmetry": 0.22}, "C13": {"Vzz_1e21_V_per_m2": -2.17, "asymmetry": 0.11}, "C14": {"Vzz_1e21_V_per_m2": 3.73, "asymmetry": 0.26}, "C15": {"Vzz_1e21_V_per_m2": -0.71, "asymmetry": 0.87}, "C16": {"Vzz_1e21_V_per_m2": -2.53, "asymmetry": 0.45}, "C17": {"Vzz_1e21_V_per_m2": -0.7, "asymmetry": 0.95}, "C18": {"Vzz_1e21_V_per_m2": -2.02, "asymmetry": 0.12}, "C19": {"Vzz_1e21_V_per_m2": 3.7, "asymmetry": 0.2}, "C20": {"Vzz_1e21_V_per_m2": -2.28, "asymmetry": 0.65}, "O1": {"Vzz_1e21_V_per_m2": -10.2, "asymmetry": 0.89, "isotope": "17O", "quadrupole_coupling_size_MHz": 6.34, "highest_NQR_line_MHz": 1.71}, "O2": {"Vzz_1e21_V_per_m2": -12.9, "asymmetry": 0.87, "isotope": "17O", "quadrupole_coupling_size_MHz": 7.98, "highest_NQR_line_MHz": 2.16}, "O3": {"Vzz_1e21_V_per_m2": -1.86, "asymmetry": 0.97, "isotope": "17O", "quadrupole_coupling_size_MHz": 1.15, "highest_NQR_line_MHz": 0.306}, "O4": {"Vzz_1e21_V_per_m2": -3.96, "asymmetry": 0.8, "isotope": "17O", "quadrupole_coupling_size_MHz": 2.45, "highest_NQR_line_MHz": 0.67}, "O5": {"Vzz_1e21_V_per_m2": 2.99, "asymmetry": 0.56, "isotope": "17O", "quadrupole_coupling_size_MHz": 1.85, "highest_NQR_line_MHz": 0.526}, "O6": {"Vzz_1e21_V_per_m2": -3.63, "asymmetry": 0.59, "isotope": "17O", "quadrupole_coupling_size_MHz": 2.25, "highest_NQR_line_MHz": 0.636}, "O7": {"Vzz_1e21_V_per_m2": -2.69, "asymmetry": 0.64, "isotope": "17O", "quadrupole_coupling_size_MHz": 1.66, "highest_NQR_line_MHz": 0.467}, "O8": {"Vzz_1e21_V_per_m2": 3.65, "asymmetry": 0.71, "isotope": "17O", "quadrupole_coupling_size_MHz": 2.26, "highest_NQR_line_MHz": 0.626}, "O9": {"Vzz_1e21_V_per_m2": -1.93, "asymmetry": 0.61, "isotope": "17O", "quadrupole_coupling_size_MHz": 1.2, "highest_NQR_line_MHz": 0.338}, "O10": {"Vzz_1e21_V_per_m2": -2.92, "asymmetry": 0.75, "isotope": "17O", "quadrupole_coupling_size_MHz": 1.81, "highest_NQR_line_MHz": 0.499}, "O11": {"Vzz_1e21_V_per_m2": 4.3, "asymmetry": 0.7, "isotope": "17O", "quadrupole_coupling_size_MHz": 2.66, "highest_NQR_line_MHz": 0.74}, "N1": {"Vzz_1e21_V_per_m2": -4.51, "asymmetry": 0.64, "isotope": "14N", "quadrupole_coupling_size_MHz": 2.23, "highest_NQR_line_MHz": 2.03}, "N2": {"Vzz_1e21_V_per_m2": -4.43, "asymmetry": 0.68, "isotope": "14N", "quadrupole_coupling_size_MHz": 2.19, "highest_NQR_line_MHz": 2.02}, "N3": {"Vzz_1e21_V_per_m2": -4.2, "asymmetry": 0.09, "isotope": "14N", "quadrupole_coupling_size_MHz": 2.07, "highest_NQR_line_MHz": 1.6}, "N4": {"Vzz_1e21_V_per_m2": -4.28, "asymmetry": 0.69, "isotope": "14N", "quadrupole_coupling_size_MHz": 2.12, "highest_NQR_line_MHz": 1.95}, "N5": {"Vzz_1e21_V_per_m2": -4.31, "asymmetry": 0.07, "isotope": "14N", "quadrupole_coupling_size_MHz": 2.13, "highest_NQR_line_MHz": 1.63}, "N6": {"Vzz_1e21_V_per_m2": -4.3, "asymmetry": 0.09, "isotope": "14N", "quadrupole_coupling_size_MHz": 2.13, "highest_NQR_line_MHz": 1.64}, "N7": {"Vzz_1e21_V_per_m2": -4.38, "asymmetry": 0.68, "isotope": "14N", "quadrupole_coupling_size_MHz": 2.16, "highest_NQR_line_MHz": 1.99}, "N8": {"Vzz_1e21_V_per_m2": -4.4, "asymmetry": 0.07, "isotope": "14N", "quadrupole_coupling_size_MHz": 2.18, "highest_NQR_line_MHz": 1.67}, "H1": {"Vzz_1e21_V_per_m2": 2.87, "asymmetry": 0.1, "isotope": "2H", "quadrupole_coupling_size_MHz": 0.198, "highest_NQR_line_MHz": 0.153}, "H2": {"Vzz_1e21_V_per_m2": 3.6, "asymmetry": 0.11, "isotope": "2H", "quadrupole_coupling_size_MHz": 0.249, "highest_NQR_line_MHz": 0.193}, "H3": {"Vzz_1e21_V_per_m2": 2.92, "asymmetry": 0.08, "isotope": "2H", "quadrupole_coupling_size_MHz": 0.201, "highest_NQR_line_MHz": 0.155}, "H4": {"Vzz_1e21_V_per_m2": 3.55, "asymmetry": 0.08, "isotope": "2H", "quadrupole_coupling_size_MHz": 0.246, "highest_NQR_line_MHz": 0.189}, "H5": {"Vzz_1e21_V_per_m2": 2.88, "asymmetry": 0.08, "isotope": "2H", "quadrupole_coupling_size_MHz": 0.199, "highest_NQR_line_MHz": 0.153}, "H6": {"Vzz_1e21_V_per_m2": 3.36, "asymmetry": 0.13, "isotope": "2H", "quadrupole_coupling_size_MHz": 0.232, "highest_NQR_line_MHz": 0.182}, "H7": {"Vzz_1e21_V_per_m2": 2.8, "asymmetry": 0.1, "isotope": "2H", "quadrupole_coupling_size_MHz": 0.194, "highest_NQR_line_MHz": 0.15}, "H8": {"Vzz_1e21_V_per_m2": 2.9, "asymmetry": 0.09, "isotope": "2H", "quadrupole_coupling_size_MHz": 0.2, "highest_NQR_line_MHz": 0.154}, "H9": {"Vzz_1e21_V_per_m2": 2.67, "asymmetry": 0.08, "isotope": "2H", "quadrupole_coupling_size_MHz": 0.185, "highest_NQR_line_MHz": 0.142}, "H10": {"Vzz_1e21_V_per_m2": 2.85, "asymmetry": 0.12, "isotope": "2H", "quadrupole_coupling_size_MHz": 0.197, "highest_NQR_line_MHz": 0.153}, "H11": {"Vzz_1e21_V_per_m2": 2.63, "asymmetry": 0.07, "isotope": "2H", "quadrupole_coupling_size_MHz": 0.182, "highest_NQR_line_MHz": 0.139}, "H12": {"Vzz_1e21_V_per_m2": 2.91, "asymmetry": 0.09, "isotope": "2H", "quadrupole_coupling_size_MHz": 0.201, "highest_NQR_line_MHz": 0.155}, "H13": {"Vzz_1e21_V_per_m2": 2.7, "asymmetry": 0.03, "isotope": "2H", "quadrupole_coupling_size_MHz": 0.186, "highest_NQR_line_MHz": 0.141}, "H14": {"Vzz_1e21_V_per_m2": 2.68, "asymmetry": 0.07, "isotope": "2H", "quadrupole_coupling_size_MHz": 0.185, "highest_NQR_line_MHz": 0.142}, "H15": {"Vzz_1e21_V_per_m2": 2.72, "asymmetry": 0.03, "isotope": "2H", "quadrupole_coupling_size_MHz": 0.188, "highest_NQR_line_MHz": 0.143}, "H16": {"Vzz_1e21_V_per_m2": 2.69, "asymmetry": 0.03, "isotope": "2H", "quadrupole_coupling_size_MHz": 0.186, "highest_NQR_line_MHz": 0.141}, "H17": {"Vzz_1e21_V_per_m2": 2.94, "asymmetry": 0.08, "isotope": "2H", "quadrupole_coupling_size_MHz": 0.203, "highest_NQR_line_MHz": 0.156}, "H18": {"Vzz_1e21_V_per_m2": 2.64, "asymmetry": 0.06, "isotope": "2H", "quadrupole_coupling_size_MHz": 0.182, "highest_NQR_line_MHz": 0.14}, "H19": {"Vzz_1e21_V_per_m2": 2.71, "asymmetry": 0.04, "isotope": "2H", "quadrupole_coupling_size_MHz": 0.187, "highest_NQR_line_MHz": 0.142}, "H20": {"Vzz_1e21_V_per_m2": 2.92, "asymmetry": 0.08, "isotope": "2H", "quadrupole_coupling_size_MHz": 0.202, "highest_NQR_line_MHz": 0.155}, "H21": {"Vzz_1e21_V_per_m2": 2.71, "asymmetry": 0.03, "isotope": "2H", "quadrupole_coupling_size_MHz": 0.187, "highest_NQR_line_MHz": 0.142}, "H22": {"Vzz_1e21_V_per_m2": 2.68, "asymmetry": 0.02, "isotope": "2H", "quadrupole_coupling_size_MHz": 0.185, "highest_NQR_line_MHz": 0.14}, "H23": {"Vzz_1e21_V_per_m2": 2.69, "asymmetry": 0.08, "isotope": "2H", "quadrupole_coupling_size_MHz": 0.186, "highest_NQR_line_MHz": 0.143}, "H24": {"Vzz_1e21_V_per_m2": 2.74, "asymmetry": 0.03, "isotope": "2H", "quadrupole_coupling_size_MHz": 0.189, "highest_NQR_line_MHz": 0.143}, "H25": {"Vzz_1e21_V_per_m2": 2.68, "asymmetry": 0.07, "isotope": "2H", "quadrupole_coupling_size_MHz": 0.185, "highest_NQR_line_MHz": 0.142}, "H26": {"Vzz_1e21_V_per_m2": 2.7, "asymmetry": 0.04, "isotope": "2H", "quadrupole_coupling_size_MHz": 0.186, "highest_NQR_line_MHz": 0.142}, "H27": {"Vzz_1e21_V_per_m2": 2.89, "asymmetry": 0.09, "isotope": "2H", "quadrupole_coupling_size_MHz": 0.199, "highest_NQR_line_MHz": 0.154}, "H28": {"Vzz_1e21_V_per_m2": 2.69, "asymmetry": 0.07, "isotope": "2H", "quadrupole_coupling_size_MHz": 0.186, "highest_NQR_line_MHz": 0.142}, "H29": {"Vzz_1e21_V_per_m2": 2.73, "asymmetry": 0.11, "isotope": "2H", "quadrupole_coupling_size_MHz": 0.189, "highest_NQR_line_MHz": 0.146}, "H30": {"Vzz_1e21_V_per_m2": 2.72, "asymmetry": 0.09, "isotope": "2H", "quadrupole_coupling_size_MHz": 0.188, "highest_NQR_line_MHz": 0.145}, "H31": {"Vzz_1e21_V_per_m2": 2.99, "asymmetry": 0.09, "isotope": "2H", "quadrupole_coupling_size_MHz": 0.206, "highest_NQR_line_MHz": 0.159}}}, "ground_state": {"method": "r²SCAN+rVV10", "program": "dft", "energy_above_hull_meV_per_atom": 135, "magnetic_order": "none"}, "notes_on_the_results": {"notes": ["By Löwdin's projections, V1's d orbitals hold 3.29 electrons, and dxy + dx²−y² − (dxz + dyz)/2 − dz² is −0.20, with z along the axis of Vzz; V2's d orbitals hold 3.30 electrons, and dxy + dx²−y² − (dxz + dyz)/2 − dz² is −0.22, with z along the axis of Vzz; V3's d orbitals hold 3.28 electrons, and dxy + dx²−y² − (dxz + dyz)/2 − dz² is −0.17, with z along the axis of Vzz. These counts move charge from anions to cations, so they compare only between sites with like neighbours, and to about 0.03 electron. A positive imbalance makes Vzz more positive, but uneven p orbitals, which aren't counted, often outweigh it.", "Where the asymmetry is near 1, Vzz's sign and axis say little.", "The remaining notes are on the crystal's structure and ground state.", "Its volume ends 6% smaller than in the measured structure from which it began."]}, "run_times": {"this_property": ["r²SCAN+rVV10 single point with electric field gradients (75 atoms, 64 k-points): 78 s on 16 vCPUs (AMD EPYC).", "r²SCAN+rVV10 single point (75 atoms, 64 k-points): 2.2 min on 16 vCPUs (AMD EPYC).", "Together these used 55 vCPU-minutes."]}}